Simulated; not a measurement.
{"material": "Cd(0001) on VB(111) (CrB structure)", "family": "metal films on borides", "design": {"metal": "Cd(0001)", "substrate": "VB(111)"}, "interface": "Cd(0001) on VB(111) (CrB structure)", "metal_structure": "hcp", "model": "A clean film on a clean face, at 0 K. It is strained to a common cell with at least six of its atoms to a layer, and never to a smaller one or a multiple of that, even where the two lattices match, so it usually meets the face at many different sites. The work of adhesion is the work to part them, or twice the metal's surface energy if that is less. The contact angle follows from it by the Young–Dupré equation.", "method": "r²SCAN+rVV10 with PAW at 450 eV, in the DFT code. The learned potential PET-MAD searched for the face's reconstruction and the film's placing, and DFT relaxed the lowest that it found, with the ceramic's lower half held and the film's outer layers rigid. There is no dipole correction. Each material's crystal and surface energy, and an insulator's band edges, were calculated once beforehand, and aren't among this design's timed runs.", "check_against_measurements": {"summary": "The work of adhesion was compared with published wetting, mostly read at second hand (Samsonov 1973, Passerone 2006 and 2007, and others). Nearly all is of liquid drops, whose works were divided by 0.78, the median ratio of the liquids' measured tensions to the calculated surface energies. On 18 pairs, changes were 1.21 J/m² off, against 1.36 for predicting none. All 18 were calculated to wet fully, though 13 were measured at over 90°, perhaps on oxidised faces. Each value is then twice the metal's surface energy, whatever the substrate. With one disputed pair, Cu on TiB₂, the method is no better than predicting no change. The height is unchecked. Those pairs are all on TiB₂, ZrB₂ and HfB₂, so the other borides are unchecked, as are films of Sb, Bi and compounds.", "properties": {"work of adhesion": {"bar": "missed, with an error in a change of 1.21 J/m² where at most 0.45 was allowed, and 55% of signs right where 80% were needed", "least_change_taken_as_resolved": "1.3 J/m²"}}}, "work_of_adhesion_J_per_m2": 0.92, "work_to_part_J_per_m2": 1.93, "work_to_part_before_sides_relax_J_per_m2": 2.05, "work_to_part_by_PET_MAD_J_per_m2": 1.61, "given_back_as_sides_relax_J_per_m2": {"film": 0.07, "ceramic": 0.04}, "contact_angle_degrees": 0, "metal_surface_energy_J_per_m2": 0.46, "ceramic_surface_energy_mean_of_both_faces_J_per_m2": 3.82, "first_layer_above_highest_ceramic_atom_angstrom": 2.17, "first_layer_to_nearest_ceramic_atom": {"Cd–B": {"least_angstrom": 2.34, "mean_angstrom": 2.68, "film_atoms": 7, "film_atoms_near_the_least": 5, "near_means_within_angstrom": 0.35}, "Cd–V": {"least_angstrom": 2.77, "mean_angstrom": 2.88, "film_atoms": 7, "film_atoms_near_the_least": 7, "near_means_within_angstrom": 0.35}}, "in_the_top_angstrom_of_a_cell_of_the_bare_face": "2 B and 2 V", "area_angstrom2": 52.4, "film_principal_strains": [0.011, -0.0293], "angle_as_laid_between_film_shortest_in_plane_bond_and_face_shortest_repeat_degrees": 23.5, "k_mesh": [5, 3, 1], "crystals": ["VB is indexed in Cmcm, with a = 3.025 Å, b = 7.993 Å, c = 2.954 Å, as DFT relaxed it. It started from the Crystallography Open Database's entry 2107291, which PET-MAD relaxed first."], "structure_relaxed_by_PET_MAD": {"cell_angstrom": [[-3.203, 4.091, 0.0], [-6.415, -8.181, 0.0], [0.0, 0.0, 30.486]], "elements": ["B", "B", "B", "V", "V", "V", "V", "V", "V", "B", "B", "B", "B", "B", "B", "V", "V", "V", "V", "V", "V", "B", "B", "B", "B", "B", "B", "V", "V", "V", "V", "V", "V", "B", "B", "B", "B", "B", "B", "V", "V", "V", "V", "V", "V", "B", "B", "B", "B", "B", "B", "V", "V", "V", "V", "V", "V", "B", "B", "B", "Cd", "Cd", "Cd", "Cd", "Cd", "Cd", "Cd", "Cd", "Cd", "Cd", "Cd", "Cd", "Cd", "Cd", "Cd", "Cd", "Cd", "Cd", "Cd", "Cd", "Cd", "Cd", "Cd", "Cd", "Cd", "Cd", "Cd", "Cd"], "positions_angstrom": [[-5.313, -4.562, 5.5], [-3.172, 3.619, 5.5], [-4.243, -0.472, 5.5], [-5.368, -2.404, 5.672], [-6.438, -6.495, 5.672], [-4.297, 1.686, 5.672], [-7.436, -4.029, 6.098], [-2.092, 0.062, 6.098], [-3.163, -4.029, 6.098], [-7.548, -1.814, 6.079], [-2.204, 2.276, 6.079], [-3.275, -1.814, 6.079], [-8.468, -2.63, 7.49], [-3.124, 1.46, 7.49], [-4.195, -2.63, 7.49], [-5.376, -4.514, 7.68], [-3.235, 3.667, 7.68], [-4.306, -0.424, 7.68], [-6.374, -2.068, 8.067], [-7.444, -6.159, 8.067], [-2.1, -2.068, 8.067], [-7.543, -3.944, 8.267], [-2.199, 0.146, 8.267], [-3.27, -3.944, 8.267], [-4.208, -4.767, 9.541], [-8.481, -4.767, 9.541], [-3.137, -0.676, 9.541], [-5.378, -6.646, 9.714], [-3.236, 1.535, 9.714], [-4.307, -2.555, 9.714], [-5.3, -0.107, 10.136], [-6.372, -4.195, 10.129], [-1.029, -0.11, 10.13], [-6.47, -1.99, 10.3], [-7.544, -6.081, 10.292], [-2.198, -1.992, 10.302], [-7.404, -2.805, 11.599], [-2.062, 1.281, 11.593], [-3.13, -2.81, 11.608], [-4.293, -4.692, 11.788], [-8.572, -4.689, 11.774], [-3.224, -0.604, 11.789], [-5.291, -2.246, 12.175], [-6.367, -6.336, 12.144], [-4.224, 1.843, 12.176], [-5.394, -0.038, 12.364], [-6.474, -4.12, 12.347], [-1.13, -0.037, 12.353], [-6.296, -0.876, 13.701], [-7.38, -4.948, 13.679], [-2.024, -0.865, 13.706], [-7.496, -2.739, 13.832], [-2.152, 1.365, 13.799], [-3.206, -2.754, 13.842], [-5.295, -4.388, 14.151], [-3.139, 3.827, 14.159], [-4.206, -0.296, 14.193], [-5.335, -2.205, 14.347], [-6.43, -6.277, 14.263], [-4.259, 1.902, 14.344], [-1.931, -0.185, 16.276], [-2.358, 2.743, 16.701], [-4.151, -2.002, 16.609], [-4.637, 1.009, 16.7], [-6.486, -3.719, 16.664], [-6.781, -0.795, 16.3], [-5.94, -6.598, 16.537], [-3.55, -0.389, 19.408], [-4.031, 2.53, 19.309], [-5.856, -2.122, 19.182], [-3.126, -3.319, 19.334], [-8.136, -3.898, 19.422], [-5.388, -5.074, 19.372], [-1.251, 1.335, 19.207], [-1.922, -0.147, 22.2], [-2.378, 2.775, 22.2], [-4.212, -1.9, 22.2], [-4.668, 1.022, 22.2], [-6.502, -3.653, 22.2], [-6.958, -0.731, 22.2], [-6.046, -6.575, 22.2], [-3.601, -0.341, 24.986], [-4.057, 2.58, 24.986], [-5.891, -2.094, 24.986], [-3.144, -3.263, 24.986], [-8.181, -3.848, 24.986], [-5.435, -5.016, 24.986], [-1.31, 1.412, 24.986]]}, "structure_relaxed_by_DFT": {"cell_angstrom": [[-3.203, 4.091, 0.0], [-6.415, -8.181, 0.0], [0.0, 0.0, 30.486]], "elements": ["B", "B", "B", "V", "V", "V", "V", "V", "V", "B", "B", "B", "B", "B", "B", "V", "V", "V", "V", "V", "V", "B", "B", "B", "B", "B", "B", "V", "V", "V", "V", "V", "V", "B", "B", "B", "B", "B", "B", "V", "V", "V", "V", "V", "V", "B", "B", "B", "B", "B", "B", "V", "V", "V", "V", "V", "V", "B", "B", "B", "Cd", "Cd", "Cd", "Cd", "Cd", "Cd", "Cd", "Cd", "Cd", "Cd", "Cd", "Cd", "Cd", "Cd", "Cd", "Cd", "Cd", "Cd", "Cd", "Cd", "Cd", "Cd", "Cd", "Cd", "Cd", "Cd", "Cd", "Cd"], "positions_angstrom": [[-5.313, -4.562, 5.5], [-3.172, 3.619, 5.5], [-4.243, -0.472, 5.5], [-5.368, -2.404, 5.672], [-6.438, -6.495, 5.672], [-4.297, 1.686, 5.672], [-7.436, -4.029, 6.098], [-2.092, 0.062, 6.098], [-3.163, -4.029, 6.098], [-7.548, -1.814, 6.079], [-2.204, 2.276, 6.079], [-3.275, -1.814, 6.079], [-8.468, -2.63, 7.49], [-3.124, 1.46, 7.49], [-4.195, -2.63, 7.49], [-5.376, -4.514, 7.68], [-3.235, 3.667, 7.68], [-4.306, -0.424, 7.68], [-6.374, -2.068, 8.067], [-7.444, -6.159, 8.067], [-2.1, -2.068, 8.067], [-7.543, -3.944, 8.267], [-2.199, 0.146, 8.267], [-3.27, -3.944, 8.267], [-4.208, -4.767, 9.541], [-8.481, -4.767, 9.541], [-3.137, -0.676, 9.541], [-5.378, -6.646, 9.714], [-3.236, 1.535, 9.714], [-4.307, -2.555, 9.714], [-5.299, -0.104, 10.127], [-6.368, -4.191, 10.116], [-1.026, -0.106, 10.118], [-6.468, -1.986, 10.3], [-7.544, -6.078, 10.289], [-2.198, -1.988, 10.304], [-7.403, -2.81, 11.583], [-2.058, 1.277, 11.576], [-3.127, -2.813, 11.6], [-4.292, -4.691, 11.777], [-8.572, -4.689, 11.76], [-3.223, -0.605, 11.776], [-5.295, -2.24, 12.168], [-6.368, -6.33, 12.126], [-4.22, 1.849, 12.159], [-5.391, -0.038, 12.358], [-6.477, -4.122, 12.334], [-1.127, -0.037, 12.341], [-6.313, -0.87, 13.721], [-7.399, -4.942, 13.707], [-2.035, -0.862, 13.718], [-7.508, -2.743, 13.775], [-2.152, 1.367, 13.754], [-3.197, -2.752, 13.805], [-5.307, -4.39, 14.142], [-3.136, 3.833, 14.16], [-4.211, -0.289, 14.2], [-5.334, -2.205, 14.342], [-6.438, -6.272, 14.245], [-4.243, 1.901, 14.331], [-1.938, -0.16, 16.256], [-2.356, 2.77, 16.692], [-4.14, -1.984, 16.579], [-4.626, 1.029, 16.703], [-6.497, -3.692, 16.607], [-6.767, -0.762, 16.245], [-5.94, -6.559, 16.516], [-3.596, -0.309, 19.535], [-4.072, 2.604, 19.266], [-5.898, -2.034, 19.051], [-3.171, -3.24, 19.34], [-8.17, -3.809, 19.431], [-5.434, -4.986, 19.474], [-1.288, 1.419, 19.165], [-1.922, -0.13, 22.169], [-2.378, 2.792, 22.169], [-4.212, -1.883, 22.169], [-4.668, 1.039, 22.169], [-6.502, -3.636, 22.169], [-6.959, -0.714, 22.169], [-6.046, -6.558, 22.169], [-3.601, -0.325, 24.954], [-4.057, 2.597, 24.954], [-5.891, -2.078, 24.954], [-3.145, -3.246, 24.954], [-8.181, -3.831, 24.954], [-5.435, -5.0, 24.954], [-1.31, 1.428, 24.954]]}, "work_of_adhesion_is_capped": "The calculated work to part is larger than the metal's own work of cohesion, so the work of adhesion is the latter. The work to part is the interface's, and a margin of under about 0.1 J/m² doesn't settle which would break first.", "run_times": ["search of a film's placings with PET-MAD (88 atoms): 25 s on 16 vCPUs (AMD EPYC).", "r²SCAN+rVV10 relaxation of a slab, 5 runs (28 to 88 atoms): 54 to 278 s each on 16 vCPUs (AMD EPYC, Intel Xeon)."]}